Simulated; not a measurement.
{"formula": "Cs2SeBr4", "space_group": "I4/mmm", "property": "refractive index and optical absorption", "method": {"name": "r²SCAN+rVV10 by independent particles, moved to HSE06's gap, without excitons, local fields, phonons or spin–orbit coupling", "program": "dft", "known_error": "In our tests on 54 crystals with direct gaps over 1.2 eV, it missed the refractive index measured below the gap by 3% on average, while Abbe numbers were about a quarter too high, and absorption near the edge was often only half the measured."}, "notes": ["Local fields, which are strong in a molecule or a molecular ion, would lower the index most along its bonds, and can halve the birefringence.", "The onsets share the error of HSE06's gap. In our tests on 150 semiconductors to which it gave 1 to 4 eV, HSE06 missed the measured gap by 0.3 eV on average, and was up to about 1 eV too narrow in ionic ones.", "Coordinates of k are in the reciprocal axes of the conventional cell.", "The remaining notes are on the crystal's structure and ground state.", "The gap of a halide in r²SCAN+rVV10 is typically 25 to 35% too narrow, by our tests."], "values": {"refractive_index_at_long_wavelengths": 1.93, "electronic_permittivity": 3.73, "refractive_index_at_589_nm": 2.03, "refractive_index_at_589_nm_by_polarisation": {"across c": 2.2, "along c": 1.65}, "birefringence_at_long_wavelengths": 0.437, "birefringence_at_589_nm": 0.545, "abbe_number": 12, "onset_of_direct_absorption_at_1_per_μm_eV": 3.96, "onset_above_band_gap_eV": 1.07, "onset_of_direct_absorption_at_10_per_μm_eV": 4.01, "direct_absorption_at_589_nm_per_μm": 0, "efficiency_of_an_ideal_solar_cell_0.5_μm_thick_by_direct_absorption_percent": 1.2}, "structure": {"cell": {"a": 7.716, "c": 9.686}, "sites": [["Cs", "4d", 0, 0.5, 0.25], ["Se", "2a", 0, 0, 0], ["Br", "8h", 0.2402, 0.2402, 0]], "relaxed_in": "r²SCAN+rVV10", "starting_structure": "a calculated one from the Alexandria database"}, "ground_state": {"method": "r²SCAN+rVV10", "program": "dft", "energy_above_hull_meV_per_atom": 59, "magnetic_order": "none"}, "notes_on_the_results": {"notes": ["Every transition is moved up by 0.82 eV, which makes the least direct gap 2.95 eV, as in HSE06. The band gap in HSE06 is 2.89 eV, and without phonons nothing is absorbed between the two.", "The transition across r²SCAN+rVV10's least direct gap, at a point near k = (0.51, 0, 0), is weak: its Kane energy 2|p|²/m is 0.01 eV, as a mean over polarisations (0.00 across c and 0.04 along c). The first transition at that point whose mean Kane energy is 1 eV or more lies 1.07 eV higher.", "Direct absorption that is under 1 per μm, but can still matter in a thick piece, begins at the least direct gap of 2.95 eV.", "Some polarisation reaches 1 per μm at 3.96 eV, and at 5.25 eV all of them do, a spread of 1.29 eV. By axis, it is first reached at 3.96 eV across c and 5.25 eV along c.", "Up to 10 eV, the mean ε₂, smoothed by 0.1 eV, has peaks of 7.6 at 4.3 eV, 8.8 at 4.9 eV, 0.57 at 6.8 eV and 3.8 at 8.8 eV.", "Sunlight (AM1.5G) offers 2.5 mA/cm² above the band gap of 2.89 eV, of which a film 500 nm thick on a mirror, with no reflection at its front, absorbs 0.5 by direct transitions. With only the radiative loss of a perfect absorber with that gap, a film's efficiency would be 1.2%."]}, "run_times": {"this_property": ["HSE06 single point with band energies (7 atoms, 45 k-points, bands at 5 k-points): 14 s on 16 vCPUs (AMD EPYC).", "r²SCAN+rVV10 single point with independent-particle optics (7 atoms, 75 k-points, 80 bands, k·p interpolation between the k-points): 30 s on 4 vCPUs (AMD EPYC).", "r²SCAN+rVV10 single point with independent-particle optics (7 atoms, 75 k-points, 1 k-point for the optics, 16 empty bands): 13 s on 4 vCPUs (AMD EPYC).", "Together these used 6.6 vCPU-minutes."]}}